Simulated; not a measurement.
{"series": "Ions by the loss of OH from Sn(OH)2X, in the gas", "what_changes": "the ligand X", "about": "These values are gathered from the members' own records, and the series may have further members that aren't given here. A pair of members is compared in the methods that have both. The methods disagree on it if two put it in opposite orders, each by more than any stated margin, and it's otherwise too close to tell if one is within that margin. Signs are counted likewise. A percentage is null where the mean size is within the margin. Agreement between methods doesn't show that they're right.", "quantities": [{"quantity": "the threshold at 0 K of dissociative attachment, with the electron on what is lost, in eV", "methods_and_checks": ["A threshold is the least energy that an electron has to bring for the parts at rest, with no barrier or resonance calculated, and a negative one means that the step gives out energy. Single points in PySCF, in a triple-zeta basis with diffuse functions (quadruple zeta for CCSD(T)), on ωB97X-D3(BJ) structures, with a shared spin–orbit shift and, unless the value is vertical, zero-point energy. A member may never have been made. Each ion has the lowest form that any start reached. Other isomers weren't searched for, and may lie lower. Thresholds of attachment aren't checked against measurements."], "members": [{"member": "e⁻ + SnH(OH)2 → SnH(OH) + OH⁻ (X = H)", "ωB97M-V": 0.65, "PBE0-D3(BJ)": 0.78, "r²SCAN-D4": 0.87, "B2GP-PLYP-D3(BJ)": 0.59, "CCSD(T)": 0.59}, {"member": "e⁻ + SnMe(OH)2 → SnMe(OH) + OH⁻ (X = Me)", "ωB97M-V": 0.7, "PBE0-D3(BJ)": 0.83, "r²SCAN-D4": 0.9, "B2GP-PLYP-D3(BJ)": 0.63, "CCSD(T)": 0.63}, {"member": "e⁻ + SnF(OH)2 → SnF(OH) + OH⁻ (X = F)", "ωB97M-V": -0.06, "PBE0-D3(BJ)": 0.09, "r²SCAN-D4": 0.17, "B2GP-PLYP-D3(BJ)": -0.15, "CCSD(T)": -0.12}, {"member": "e⁻ + SnCl(OH)2 → SnCl(OH) + OH⁻ (X = Cl)", "ωB97M-V": 0.04, "PBE0-D3(BJ)": 0.18, "r²SCAN-D4": 0.26, "B2GP-PLYP-D3(BJ)": -0.05, "CCSD(T)": -0.02}, {"member": "e⁻ + Sn(OH)3 → Sn(OH)2 + OH⁻ (X = OH, hydroxo)", "ωB97M-V": 0.06, "PBE0-D3(BJ)": 0.2, "r²SCAN-D4": 0.26, "B2GP-PLYP-D3(BJ)": -0.04, "CCSD(T)": -0.01}], "agreement": {"margin": 0.05, "all methods": {"on_each_member's_sign": {"agree": 2, "disagree": 1, "too_close_to_tell": 2}, "on_each_pair's_order": {"agree": 8, "disagree": 0, "too_close_to_tell": 2}}, "PBE0-D3(BJ) against ωB97M-V": {"on_each_member's_sign": {"agree": 3, "disagree": 1, "too_close_to_tell": 1}, "on_each_pair's_order": {"agree": 8, "disagree": 0, "too_close_to_tell": 2}, "mean_difference": 0.138, "mean_absolute_difference_as_percent_of_the_mean_size": 45.7, "mean_absolute_difference_in_changes_between_members_as_percent_of_their_mean_size": 2.3}, "r²SCAN-D4 against ωB97M-V": {"on_each_member's_sign": {"agree": 3, "disagree": 1, "too_close_to_tell": 1}, "on_each_pair's_order": {"agree": 8, "disagree": 0, "too_close_to_tell": 2}, "mean_difference": 0.214, "mean_absolute_difference_as_percent_of_the_mean_size": 70.9, "mean_absolute_difference_in_changes_between_members_as_percent_of_their_mean_size": 3.8}, "B2GP-PLYP-D3(BJ) against ωB97M-V": {"on_each_member's_sign": {"agree": 3, "disagree": 0, "too_close_to_tell": 2}, "on_each_pair's_order": {"agree": 8, "disagree": 0, "too_close_to_tell": 2}, "mean_difference": -0.082, "mean_absolute_difference_as_percent_of_the_mean_size": 27.2, "mean_absolute_difference_in_changes_between_members_as_percent_of_their_mean_size": 4.7}, "CCSD(T) against ωB97M-V": {"on_each_member's_sign": {"agree": 3, "disagree": 0, "too_close_to_tell": 2}, "on_each_pair's_order": {"agree": 8, "disagree": 0, "too_close_to_tell": 2}, "mean_difference": -0.064, "mean_absolute_difference_as_percent_of_the_mean_size": 21.2, "mean_absolute_difference_in_changes_between_members_as_percent_of_their_mean_size": 1.4}}}, {"quantity": "the threshold at 0 K of dissociative ionisation, in eV", "methods_and_checks": ["A threshold is the least energy that an electron has to bring for the parts at rest, with no barrier or resonance calculated, and a negative one means that the step gives out energy. Single points in PySCF, in a triple-zeta basis with diffuse functions (quadruple zeta for CCSD(T)), on ωB97X-D3(BJ) structures, with a shared spin–orbit shift and, unless the value is vertical, zero-point energy. A member may never have been made. Each ion has the lowest form that any start reached. Other isomers weren't searched for, and may lie lower. The check that follows covers only the members that are marked as within it. On 16 measured thresholds of dissociative ionisation (of halomethanes, three hydrides and three carbonyls), ωB97M-V is off by a mean of 0.25 eV (2.1%), which passes the limit of 3% that was set beforehand, as do its trends."], "members": [{"member": "e⁻ + SnMe(OH)2 → SnMe(OH)⁺ + OH + 2 e⁻ (X = Me)", "ωB97M-V": 10.64, "PBE0-D3(BJ)": 10.52, "r²SCAN-D4": 10.59, "B2GP-PLYP-D3(BJ)": 10.57, "CCSD(T)": 10.72}, {"member": "e⁻ + SnF(OH)2 → SnF(OH)⁺ + OH + 2 e⁻ (X = F)", "ωB97M-V": 11.87, "PBE0-D3(BJ)": 11.76, "r²SCAN-D4": 11.82, "B2GP-PLYP-D3(BJ)": 11.88, "CCSD(T)": 11.98}, {"member": "e⁻ + SnCl(OH)2 → SnCl(OH)⁺ + OH + 2 e⁻ (X = Cl)", "ωB97M-V": 11.52, "PBE0-D3(BJ)": 11.41, "r²SCAN-D4": 11.48, "B2GP-PLYP-D3(BJ)": 11.49, "CCSD(T)": 11.61}, {"member": "e⁻ + Sn(OH)3 → Sn(OH)2⁺ + OH + 2 e⁻ (X = OH, hydroxo)", "ωB97M-V": 11.24, "PBE0-D3(BJ)": 11.1, "r²SCAN-D4": 11.14, "B2GP-PLYP-D3(BJ)": 11.2, "CCSD(T)": 11.34}], "agreement": {"margin": 0.05, "all methods": {"on_each_member's_sign": {"agree": 4, "disagree": 0}, "on_each_pair's_order": {"agree": 6, "disagree": 0}}, "PBE0-D3(BJ) against ωB97M-V": {"on_each_member's_sign": {"agree": 4, "disagree": 0}, "on_each_pair's_order": {"agree": 6, "disagree": 0}, "mean_difference": -0.12, "mean_absolute_difference_as_percent_of_the_mean_size": 1.1, "mean_absolute_difference_in_changes_between_members_as_percent_of_their_mean_size": 2.5}, "r²SCAN-D4 against ωB97M-V": {"on_each_member's_sign": {"agree": 4, "disagree": 0}, "on_each_pair's_order": {"agree": 6, "disagree": 0}, "mean_difference": -0.06, "mean_absolute_difference_as_percent_of_the_mean_size": 0.5, "mean_absolute_difference_in_changes_between_members_as_percent_of_their_mean_size": 4.5}, "B2GP-PLYP-D3(BJ) against ωB97M-V": {"on_each_member's_sign": {"agree": 4, "disagree": 0}, "on_each_pair's_order": {"agree": 6, "disagree": 0}, "mean_difference": -0.0325, "mean_absolute_difference_as_percent_of_the_mean_size": 0.3, "mean_absolute_difference_in_changes_between_members_as_percent_of_their_mean_size": 6.3}, "CCSD(T) against ωB97M-V": {"on_each_member's_sign": {"agree": 4, "disagree": 0}, "on_each_pair's_order": {"agree": 6, "disagree": 0}, "mean_difference": 0.095, "mean_absolute_difference_as_percent_of_the_mean_size": 0.8, "mean_absolute_difference_in_changes_between_members_as_percent_of_their_mean_size": 2.5}}}, {"quantity": "the threshold at 0 K of dissociative attachment, with the electron on what remains, in eV", "methods_and_checks": ["A threshold is the least energy that an electron has to bring for the parts at rest, with no barrier or resonance calculated, and a negative one means that the step gives out energy. Single points in PySCF, in a triple-zeta basis with diffuse functions (quadruple zeta for CCSD(T)), on ωB97X-D3(BJ) structures, with a shared spin–orbit shift and, unless the value is vertical, zero-point energy. A member may never have been made. Each ion has the lowest form that any start reached. Other isomers weren't searched for, and may lie lower. Thresholds of attachment aren't checked against measurements."], "members": [{"member": "e⁻ + SnMe(OH)2 → SnMe(OH)⁻ + OH (X = Me)", "ωB97M-V": 1.82, "PBE0-D3(BJ)": 1.75, "r²SCAN-D4": 1.8, "B2GP-PLYP-D3(BJ)": 1.8, "CCSD(T)": 1.8}, {"member": "e⁻ + SnF(OH)2 → SnF(OH)⁻ + OH (X = F)", "ωB97M-V": 0.89, "PBE0-D3(BJ)": 0.85, "r²SCAN-D4": 0.93, "B2GP-PLYP-D3(BJ)": 0.86, "CCSD(T)": 0.9}, {"member": "e⁻ + SnCl(OH)2 → SnCl(OH)⁻ + OH (X = Cl)", "ωB97M-V": 0.69, "PBE0-D3(BJ)": 0.67, "r²SCAN-D4": 0.75, "B2GP-PLYP-D3(BJ)": 0.67, "CCSD(T)": 0.71}, {"member": "e⁻ + Sn(OH)3 → Sn(OH)2⁻ + OH (X = OH, hydroxo)", "ωB97M-V": 1.25, "PBE0-D3(BJ)": 1.21, "r²SCAN-D4": 1.27, "B2GP-PLYP-D3(BJ)": 1.22, "CCSD(T)": 1.25}], "agreement": {"margin": 0.05, "all methods": {"on_each_member's_sign": {"agree": 4, "disagree": 0}, "on_each_pair's_order": {"agree": 6, "disagree": 0}}, "PBE0-D3(BJ) against ωB97M-V": {"on_each_member's_sign": {"agree": 4, "disagree": 0}, "on_each_pair's_order": {"agree": 6, "disagree": 0}, "mean_difference": -0.0425, "mean_absolute_difference_as_percent_of_the_mean_size": 3.7, "mean_absolute_difference_in_changes_between_members_as_percent_of_their_mean_size": 4.0}, "r²SCAN-D4 against ωB97M-V": {"on_each_member's_sign": {"agree": 4, "disagree": 0}, "on_each_pair's_order": {"agree": 6, "disagree": 0}, "mean_difference": 0.025, "mean_absolute_difference_as_percent_of_the_mean_size": 3.0, "mean_absolute_difference_in_changes_between_members_as_percent_of_their_mean_size": 6.9}, "B2GP-PLYP-D3(BJ) against ωB97M-V": {"on_each_member's_sign": {"agree": 4, "disagree": 0}, "on_each_pair's_order": {"agree": 6, "disagree": 0}, "mean_difference": -0.025, "mean_absolute_difference_as_percent_of_the_mean_size": 2.2, "mean_absolute_difference_in_changes_between_members_as_percent_of_their_mean_size": 1.1}, "CCSD(T) against ωB97M-V": {"on_each_member's_sign": {"agree": 4, "disagree": 0}, "on_each_pair's_order": {"agree": 6, "disagree": 0}, "mean_difference": 0.0025, "mean_absolute_difference_as_percent_of_the_mean_size": 1.1, "mean_absolute_difference_in_changes_between_members_as_percent_of_their_mean_size": 3.5}}}]}